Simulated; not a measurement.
{"formula": "MgV2O4", "space_group": "Cm", "property": "magnetic ground state among collinear orders", "method": {"name": "r²SCAN+U (U = 1 eV on V)", "program": "dft", "known_error": "On oxides and halides with a U in our tests, it told rightly whether a magnet has a net moment or is an antiferromagnet in 158 of 184, missed measured ordered moments by 0.3 μB on average, and gave an order to 10 of 11 that really have none. Its competing phases and elements may have used one too. Put on one zero, their energies agreed within 0.13 meV per atom in nine of ten, but about one magnetic run in fifty ended in another state."}, "notes": ["The moments are spins alone, and a site's is that within a sphere whose radius is about 0.4 of its atom's shortest bond.", "A label such as V2 counts that element's sites, in the structure's order.", "In our tests on oxides, the gap in r²SCAN with a U missed measured ones by 0.5 eV on average, and was about as often too wide as too narrow.", "With a U, an order of the d orbitals can distort a crystal far more than it really does."], "caution": "Some of these results are doubtful; see the notes after them.", "structure": {"cell": {"a": 10.288, "b": 5.924, "c": 5.953, "beta": 124.63}, "sites": [["Mg", "2a", 0, 0, 0], ["Mg", "2a", 0.3761, 0, 0.1272], ["V", "2a", 0.0006, 0, 0.4926], ["V", "2a", 0.6218, 0, 0.8655], ["V", "4b", 0.2474, 0.2461, 0.4946], ["O", "2a", 0.243, 0, 0.2673], ["O", "2a", 0.2435, 0, 0.7252], ["O", "2a", 0.7518, 0, 0.2578], ["O", "2a", 0.7535, 0, 0.73], ["O", "4b", 0.0106, 0.2313, 0.2664], ["O", "4b", 0.4907, 0.2645, 0.7328]], "relaxed_in": "r²SCAN+U (U = 1 eV on V)", "starting_structure": "a calculated one from the Alexandria database"}, "values": {"magnetic_order": "antiferromagnetic", "kind_of_order_is_decided_in_this_method": true, "net_moment_μB_per_formula_unit": 0.0, "site_moments_μB": {"V2": [1.5, -1.5], "V1": [1.46, -1.46], "V3": [1.5, -1.5]}, "list_of_orders": [{"order": "the ground state's order (spins opposed in 2/3 of the V–V pairs at 2.93 Å, 2/3 at 3.02 Å, 1/3 at 3.48 Å and 2/3 at 3.53 Å)", "energy_meV_per_magnetic_atom": -20}, {"order": "spins opposed in 2/3 of the V–V pairs at 2.93 Å, 2/3 at 3.02 Å, 1/3 at 3.48 Å and 1/3 at 3.53 Å", "energy_meV_per_magnetic_atom": -19.4}, {"order": "spins opposed in 2/3 of the V–V pairs at 2.93 Å, 2/3 at 3.02 Å, 2/3 at 3.48 Å and 2/3 at 3.53 Å", "energy_meV_per_magnetic_atom": -14.5}, {"order": "spins opposed in none of the V–V pairs at 2.93 Å, 2/3 at 3.02 Å, 1/3 at 3.48 Å and 1/3 at 3.53 Å", "energy_meV_per_magnetic_atom": -8.4}, {"order": "parallel spins", "energy_meV_per_magnetic_atom": 0}]}, "ground_state": {"method": "r²SCAN+U", "program": "dft", "energy_above_hull_meV_per_atom": 38}, "notes_on_the_results": {"notes": ["By their coarse meshes of k-points, the list's energies can be several meV off.", "The crystal's structure is within 0.1 Å of space group R3m.", "The crystal's relaxation began in space group R3m with 14 atoms in the primitive cell, and didn't keep that symmetry.", "The crystal lies 38 meV per atom above another structure of this formula, one from the Materials Project in space group I4_1/a.", "Spins are opposed in all of the V1–V3 pairs at 2.92 Å and in none of the V3–V3 pairs at 3.01 Å.", "This is the lowest state found from 11 collinear starts. The list's distances and energies, per V, are from rougher runs with fewer k-points, on the structure relaxed from parallel spins. With the two compared states relaxed and with the full k-points, this state lies 26 meV per V below parallel spins. The list leaves out further states, from −3.1 up.", "The electrons with a U may settle in several states, and this is the lowest that a search found in this cell. The orbitals with a U have less symmetry than the starting structure, and the atoms were free to follow. A run that starts from free atoms' orbitals, with high parallel spins, ends instead in another insulating state. That lies 17 meV per atom above the lowest state that a search of the orbitals finds, with both on a starting guess that a learned potential had relaxed and DFT hadn't."]}}